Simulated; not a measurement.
{"formula": "HgZnTe2", "space_group": "Pmn2_1", "property": "Seebeck coefficient against doping and temperature", "of": {"carriers": "holes"}, "method": {"name": "Boltzmann equation at a constant relaxation time, on r²SCAN's bands with spin–orbit coupling and without rVV10", "program": "The DFT code and BoltzTraP2 26.3.1", "known_error": "In our tests on 18 doped crystals with gaps under 1 eV in r²SCAN, it missed 76 measured coefficients by 24 μV/K in the median, and nine in ten by under 100."}, "notes": ["BoltzTraP2 interpolated the bands from 121 k-points that symmetry leaves distinct, and misses further points near the edges by about 2 meV.", "The undoped values hang on the gap, and the coefficient above all on the assumption that electrons and holes have the same relaxation time. At 300 K they hold only for a perfect crystal, since a real one's defects can outnumber so few carriers.", "Each mass is that of one parabolic band with as many holes and the same conductivity or Seebeck coefficient. Those are of the holes alone, and count the undoped crystal's own among them.", "The values without an axis are for grains of all orientations side by side.", "While one sign of carrier conducts, the coefficient depends on how the relaxation time changes with energy, and not on its length. The second set of values has scattering in proportion to the density of states, which in doped crystals missed measurements by more, nearly always falling short, and sometimes had the wrong sign.", "Doping only moves the Fermi level in the static crystal's bands, which is crude at 10²¹ per cm³. Phonon drag and polarons are left out, and whether the crystal can be so doped or so heated isn't calculated.", "The remaining notes are on the crystal's structure and ground state.", "The ground state's two gaps alone don't show whether spin–orbit coupling has inverted the bands.", "With spin–orbit coupling a gap in r²SCAN+rVV10 is usually too narrow, unless the bands are inverted, so it needn't be nearer the real one than the gap without."], "caution": "Some of these results are doubtful; see the notes after them.", "values": {"net_doping_per_cm3": [1e+18, 1e+19, 1e+20, 1e+21], "seebeck_coefficient_microvolt_per_K": {"300 K": [344, 175, 75, 27], "600 K": [303, 292, 147, 53], "900 K": [-102, 295, 202, 77]}, "seebeck_coefficient_with_scattering_by_density_of_states_microvolt_per_K": {"300 K": [234, 75, 16, 15], "600 K": [-271, 140, 55, 26], "900 K": [-210, -186, 76, 36]}, "seebeck_coefficient_by_axis_microvolt_per_K": {"a": {"300 K": [333, 161, 57, 28], "600 K": [347, 269, 124, 54], "900 K": [-36, 296, 182, 78]}, "b": {"300 K": [354, 193, 90, 19], "600 K": [244, 314, 159, 41], "900 K": [-154, 275, 206, 63]}, "c": {"300 K": [411, 236, 106, 31], "600 K": [232, 353, 187, 59], "900 K": [-145, 309, 238, 84]}}, "conductivity_over_relaxation_time_1e18_per_ohm_m_s": {"300 K": [0.099, 0.81, 4.7, 32], "600 K": [0.076, 0.57, 4.4, 31], "900 K": [0.34, 0.52, 4.0, 30]}, "conductivity_over_relaxation_time_by_axis_1e18_per_ohm_m_s": {"a": {"300 K": [0.22, 1.7, 8.0, 42], "600 K": [0.14, 1.1, 7.1, 42], "900 K": [0.43, 0.84, 6.3, 41]}, "b": {"300 K": [0.05, 0.42, 3.1, 21], "600 K": [0.049, 0.34, 3.0, 20], "900 K": [0.3, 0.35, 2.8, 19]}, "c": {"300 K": [0.028, 0.28, 2.9, 32], "600 K": [0.043, 0.3, 3.0, 32], "900 K": [0.3, 0.36, 3.1, 31]}}, "undoped_seebeck_coefficient_microvolt_per_K": {"300 K": -376, "600 K": -228, "900 K": -167}, "undoped_seebeck_coefficient_with_scattering_by_density_of_states_microvolt_per_K": {"300 K": -553, "600 K": -276, "900 K": -184}, "undoped_seebeck_coefficient_by_axis_microvolt_per_K": {"a": {"300 K": -208, "600 K": -158, "900 K": -122}, "b": {"300 K": -482, "600 K": -270, "900 K": -199}, "c": {"300 K": -547, "600 K": -283, "900 K": -193}}, "undoped_conductivity_over_relaxation_time_1e18_per_ohm_m_s": {"300 K": 0.0012, "600 K": 0.085, "900 K": 0.43}, "undoped_conductivity_over_relaxation_time_by_axis_1e18_per_ohm_m_s": {"a": {"300 K": 0.0016, "600 K": 0.11, "900 K": 0.51}, "b": {"300 K": 0.001, "600 K": 0.075, "900 K": 0.39}, "c": {"300 K": 0.00098, "600 K": 0.075, "900 K": 0.39}}, "undoped_carriers_of_each_sign_per_cm3": {"300 K": 2000000000000000.0, "600 K": 1.8e+17, "900 K": 1.2e+18}, "fermi_level_below_the_valence_band_top_eV": {"300 K": [-0.03, 0.04, 0.15, 0.45], "600 K": [-0.15, -0.03, 0.12, 0.44], "900 K": [-0.26, -0.12, 0.08, 0.43]}, "conductivity_mass_in_electron_masses": {"300 K": [0.28, 0.35, 0.6, 0.89], "600 K": [0.47, 0.49, 0.64, 0.9], "900 K": [0.6, 0.61, 0.7, 0.93]}, "seebeck_mass_in_electron_masses": {"300 K": [0.31, 0.36, 0.55, 0.9], "600 K": [0.47, 0.49, 0.64, 0.89], "900 K": [0.6, 0.61, 0.7, 0.89]}, "highest_power_factor_over_relaxation_time_1e10_W_per_m_K2_s": {"300 K": 3.4, "600 K": 11, "900 K": 21}, "doping_at_that_power_factor_per_cm3": {"300 K": 3e+20, "600 K": 4e+20, "900 K": 4e+20}, "seebeck_coefficient_at_that_power_factor_microvolt_per_K": {"300 K": 52, "600 K": 92, "900 K": 119}, "with_a_coefficient_of_at_least_100_microvolt_per_K": {"highest_power_factor_over_relaxation_time_1e10_W_per_m_K2_s": {"300 K": 2.6, "600 K": 11}, "doping_at_that_power_factor_per_cm3": {"300 K": 2e+19, "600 K": 3e+20}, "seebeck_coefficient_at_that_power_factor_microvolt_per_K": {"300 K": 130, "600 K": 101}}, "gap_of_these_bands_eV": 0.32}, "structure": {"cell": {"a": 4.429, "b": 7.731, "c": 7.295}, "sites": [["Hg", "2a", 0, 0.0959, 0], ["Zn", "2a", 0, 0.421, 0.4995], ["Te", "2a", 0, 0.0993, 0.6144], ["Te", "2a", 0, 0.4362, 0.1357]], "relaxed_in": "r²SCAN+rVV10", "starting_structure": "a calculated one from the Alexandria database"}, "ground_state": {"method": "r²SCAN+rVV10", "program": "dft", "energy_above_hull_meV_per_atom": 18, "magnetic_order": "none"}, "notes_on_the_results": {"notes": ["The undoped crystal's own electrons and holes change the coefficient by 10 μV/K or more up to 10¹⁸ per cm³ at 600 K and up to 10¹⁹ at 900 K, and the second set's often at heavier doping and lower temperature too. Those values, of which some even have their sign reversed, hang on the gap, and on giving electrons and holes the same relaxation time. r²SCAN usually makes a gap too narrow. HSE06 gives these bands a gap of 0.72 eV.", "The bands have a gap of 0.32 eV, against a gap of 0.51 eV without spin–orbit coupling.", "Within 0.3 eV of their top, the valence bands have maxima at Γ (one valley) and at Γ (one valley, 0.19 eV lower).", "The highest power factor is sought among the dopings of 10¹⁷ to 10²¹ per cm³ that give the coefficient the carriers' own sign, and leave the Fermi level within 0.5 eV of the gap. At 300 and 600 K its coefficient is under 100 μV/K in size, so the carriers' own conduction of heat would leave a poor thermoelectric.", "The remaining notes are on the crystal's structure and ground state.", "Another structure of this formula, one built by analogy in space group I-42d, lies 16 meV per atom below the crystal.", "In r²SCAN+rVV10, a gap as narrow as this crystal's is often half the real one, or less."]}, "run_times": {"this_property": ["r²SCAN single point, 2 runs (8 atoms): 15 s (160 k-points) and 17 s (54 k-points) on 4 vCPUs (AMD EPYC).", "r²SCAN single point with band energies (8 atoms, 90 k-points, bands at 120 k-points): 13 s on 16 vCPUs (AMD EPYC).", "r²SCAN single point with band energies (8 atoms, 90 k-points, bands at 4 k-points): 22 s on 4 vCPUs (AMD EPYC).", "r²SCAN+SOC single point with band energies, 4 runs (8 atoms, 72 k-points): from 26 s (bands at 26 k-points) to 42 s (bands at 39 k-points) on 16 vCPUs (Intel Xeon), summing to 2.3 min.", "BoltzTraP2, band interpolation and Boltzmann transport (8 atoms, 12 bands, 121 irreducible k-points): 7 s on 4 vCPUs (AMD EPYC).", "BoltzTraP2, band interpolation and search for valleys (8 atoms, 12 bands, 121 irreducible k-points): 5 s on 4 vCPUs (AMD EPYC).", "Together these used 44 vCPU-minutes."]}}